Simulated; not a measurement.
{"material": "GaSe-type Ga₂SeTe (Te–Ga–Ga–Se from the bottom) on GaSe-type Ga₂SeTe (Se–Ga–Ga–Te from the bottom), parallel", "series": ["One layer on GaSe-type Ga₂SeTe (Se–Ga–Ga–Te from the bottom), parallel, on a common lattice: the upper layer changes", "GaSe-type Ga₂SeTe (Te–Ga–Ga–Se from the bottom) on one layer, parallel, on a common lattice: the lower layer changes", "Bilayers of one compound, of GaSe's type, in which one layer is the mirror image of the other: the compound changes"], "method": "Plane-wave PAW DFT in VASP, with static nuclei and a dipole correction, for a free-standing stack. It's relaxed in r²SCAN+rVV10 at 480 eV and 12×12 k-points, and again in each of rev-vdW-DF2, optB86b-vdW and LDA, on that method's own lattice. The lattice is the lone layer's. HSE06-D3(BJ) gives single points on the r²SCAN+rVV10 structures, at 350 eV and 6×6 k-points. Levels are generalised Kohn–Sham ones, on the mesh and the lines of symmetry, or for HSE06 on its mesh and at the main method's edges and valleys. Spin–orbit coupling is left out unless it's named, and starts with spin were tried in r²SCAN+rVV10. Each layer's type of structure is assumed, and it may never have been made in that form. The whole upper layer is shifted along the cell's long diagonal, and at each shift only its mean place in the plane is held. Each stacking keeps its symmetry, which in the hollows is threefold. Barriers and stresses are read from a Fourier series through those energies and slopes. Real bilayers switch by moving their walls, so the barrier gives no coercive field. The FFT grids are set by hand, so that compared runs share them, and VASP warns wherever one is under its accurate size.", "definitions": "In the eclipsed stacking the facing anions lie over each other, and the hollow ones are a third and two thirds of the cell's long diagonal from it. A stacking's letters are its planes' sites from the bottom, with capitals for the anions and a space between layers. Two layers are parallel if the sites run the same way from the first plane of each to its second. The binding energy is against the layers alone on the same lattice, per area of one interface, and a spacing is between the facing planes of atoms. The potential's step is the electrostatic potential in the vacuum above less that below, and so is positive where the dipole points up. An electron's vacuum level is that much higher below than above. The polarisation is the dipole per area, which is ε₀ times the step. The moved electrons are those that cross the middle of a gap as the layers are put together.", "known_errors": ["Against measurements, r²SCAN+rVV10's mean absolute error, as a share of their mean, is 16% for the steps of BN's and four dichalcogenides' parallel stacks of 2 to 6 layers (chiefly Wang et al., arXiv:2108.07659, and Cao et al., arXiv:2407.20303; 14 values, mostly too low; 18% in changes between like cases, with 13 of 16 the right way; mark met); 2.8% for a BN bilayer's steps up to 1.7 GPa (arXiv:2609.30491; 5 values, mostly too high; 13% in changes between like cases, with 10 of 10 the right way; mark met); 6% for the splittings at K between the layers of WSe₂ (2 values; 36% in changes between like cases, with 1 of 1 the right way; mark met); 7% for bilayers' shear modes (10 values, mostly too low; 29% in changes between like cases, with 4 of 4 the right way; mark met); 6% for their breathing modes (7 values, mostly too low; 48% in changes between like cases, with 5 of 5 the right way; mark met); 51% for a shear wall's width in WS₂ (Weston et al., arXiv:1911.12664, who don't define it; 1 value, too high; mark missed); 0.3% for hexagonal layers' lattice constants, against their bulk crystals' (11 values, mostly too high; 2.2% in changes between like cases, with 53 of 53 the right way; mark met); 1.6% for the distances between layers' middles, against their bulk crystals' (13 values, mostly too high; 3.4% in changes between like cases, with 67 of 67 the right way; mark met). The marks are our own, and were set beforehand.", "Barriers and binding energies weren't checked against measurements. In an early sample of these bilayers, the bridge's energy differs from the RPA's by 6% (40 cases, and 30% at worst) in r²SCAN+rVV10, and by 77% (40 cases, mostly above, and 124% at worst) in HSE06-D3(BJ). Neither the RPA nor HSE06-D3(BJ) has its own spacings, on which that energy depends steeply.", "The LDA has no long-range dispersion. Its binding energies in an early sample of bilayers differ from r²SCAN+rVV10's by 34% (144 cases, mostly below, and 50% at worst).", "In an early sample, Quantum ESPRESSO differs from VASP by 7% (47 cases, mostly below, and at worst −9.9 against +1.9 mV) in the step, and 11% (56 cases, mostly below, and 18% at worst) in the bridge's energy. Each such percentage is the sum of the differences' sizes over the sum of the values'. A later case can differ by more than the sample's worst.", "A Janus layer's own step differs between the codes through Quantum ESPRESSO's potentials, which were made for PBE. In one MoSSe layer its step is 11% under VASP's with PseudoDojo's and 5% over with SG15's, while harder potentials move VASP's by under 2%.", "Band edges and gaps weren't checked against measurements. These methods' gaps, HSE06's included, are usually under a free layer's quasiparticle gap."], "layers_from_the_bottom": [{"layer": "GaSe-type Ga₂SeTe (Se–Ga–Ga–Te from the bottom)", "structure": "of GaSe's type", "r²SCAN+rVV10": {"own_lattice_constant_A": 3.914, "strain_percent": 0.0, "size_of_its_own_step_V": 0.357}}, {"layer": "GaSe-type Ga₂SeTe (Te–Ga–Ga–Se from the bottom)", "structure": "of GaSe's type", "r²SCAN+rVV10": {"own_lattice_constant_A": 3.914, "strain_percent": 0.0, "size_of_its_own_step_V": 0.357}}], "symmetry": "The two hollow stackings are each other's mirror images, with the same energy and opposite dipoles. So only the first is listed, and the bridge and the eclipsed stacking have no vertical dipole.", "lattice_constant_A": {"r²SCAN+rVV10": 3.914, "rev-vdW-DF2": 3.945, "optB86b-vdW": 3.935, "LDA": 3.865}, "binding_energy_in_the_lower_hollow_meV_per_A2": {"r²SCAN+rVV10": 15.13, "LDA": 10.02}, "stackings": {"first hollow": {"sites": "AbbA BccB", "spacing_A": {"r²SCAN+rVV10": 3.6, "rev-vdW-DF2": 3.464, "optB86b-vdW": 3.463, "LDA": 3.339}, "potential's_step_mV": {"r²SCAN+rVV10": -28.2, "rev-vdW-DF2": -37.5, "optB86b-vdW": -36.5, "LDA": -42.0, "HSE06-D3(BJ)": -28.5}, "upward_force_left_on_the_upper_layer_eV_per_A_per_cell": {"HSE06-D3(BJ)": -0.125}, "electrons_moved_up_1e12_per_cm2": {"r²SCAN+rVV10": [0.83]}, "rise_of_the_mean_potential_at_the_atoms_between_the_layers_mV": {"r²SCAN+rVV10": -29.5, "rev-vdW-DF2": -38.7, "rev-vdW-DF2 with spin–orbit coupling": -38.9, "optB86b-vdW": -37.7, "LDA": -44.6, "HSE06": -28.8}, "shear_mode_of_rigid_layers_per_cm": {"r²SCAN+rVV10": 12.1, "optB86b-vdW": 13.1, "LDA": 14.3}, "breathing_mode_of_rigid_layers_per_cm": {"r²SCAN+rVV10": 22.1, "rev-vdW-DF2": 22.8, "optB86b-vdW": 22.9, "LDA": 23.7}, "gap_eV": {"r²SCAN+rVV10": 1.519, "rev-vdW-DF2": 0.96, "rev-vdW-DF2 with spin–orbit coupling": 0.697, "optB86b-vdW": 1.019, "LDA": 1.023, "HSE06": 1.878}, "valence_and_conduction_edges_against_the_vacuum_above_eV": {"r²SCAN+rVV10": [-5.655, -4.136], "rev-vdW-DF2": [-5.608, -4.649], "rev-vdW-DF2 with spin–orbit coupling": [-5.335, -4.638], "optB86b-vdW": [-5.561, -4.541], "LDA": [-5.487, -4.463], "HSE06": [-5.857, -3.979]}, "their_places": {"r²SCAN+rVV10": ["0.19 of the way from Γ to K, with 48% and 52% on the layers from the bottom", "Γ, with 53% and 47% on the layers from the bottom"], "rev-vdW-DF2 with spin–orbit coupling": ["Γ, with 38% and 62% on the layers from the bottom", "Γ, with 52% and 48% on the layers from the bottom"], "HSE06": ["0.19 of the way from Γ to K, with 48% and 52% on the layers from the bottom", "Γ, with 53% and 47% on the layers from the bottom"]}}, "bridge": {"sites": "midway between the hollows", "energy_over_the_first_hollow_meV_per_cell": {"r²SCAN+rVV10": 15.25, "LDA": 19.19, "HSE06-D3(BJ)": 28.68}, "spacing_A": {"r²SCAN+rVV10": 3.73, "LDA": 3.508}, "upward_force_left_on_the_upper_layer_eV_per_A_per_cell": {"HSE06-D3(BJ)": -0.12}}, "eclipsed": {"sites": "AbbA AbbA", "energy_over_the_first_hollow_meV_per_cell": {"r²SCAN+rVV10": 73.0, "LDA": 72.58, "HSE06-D3(BJ)": 135.59}, "spacing_A": {"r²SCAN+rVV10": 4.294, "rev-vdW-DF2": 4.189, "optB86b-vdW": 4.177, "LDA": 4.155}, "upward_force_left_on_the_upper_layer_eV_per_A_per_cell": {"HSE06-D3(BJ)": -0.097}}}, "sliding_between_the_hollows": {"change_in_the_step_from_the_first_to_the_second_mV": {"r²SCAN+rVV10": 56.5, "rev-vdW-DF2": 74.9, "optB86b-vdW": 73.1, "LDA": 84.0, "HSE06-D3(BJ)": 57.0}, "half_the_change_in_polarisation_pC_per_m": {"r²SCAN+rVV10": 0.25, "rev-vdW-DF2": 0.332, "optB86b-vdW": 0.323, "LDA": 0.372, "HSE06-D3(BJ)": 0.252}, "methods_agree_on_that_change's_sign": "yes", "barrier_from_the_lower_hollow_meV_per_cell": {"r²SCAN+rVV10": 15.25, "LDA": 19.19}, "barrier_from_the_lower_hollow_meV_per_A2": {"r²SCAN+rVV10": 1.149, "LDA": 1.483}, "largest_shear_stress_out_of_the_lower_hollow_MPa": {"r²SCAN+rVV10": 254.0, "LDA": 339.0}}, "lone_wall_between_opposite_domains": {"model": "These are worked out from each method's sliding curve and the layer's stiffness, by the continuum Frenkel–Kontorova model of two flat sheets that share the strain, and not from a cell with a wall in it. A shear wall runs along the slip, and a tensile one across it. The width is the slip over its steepest gradient.", "layer's_C11_and_C12_N_per_m": {"r²SCAN+rVV10": [72.2, 17.4], "rev-vdW-DF2": [63.9, 13.8], "optB86b-vdW": [65.1, 14.3], "LDA": [71.2, 16.0]}, "shear_wall's_energy_eV_per_nm": {"r²SCAN+rVV10": 0.668, "optB86b-vdW": 0.696, "LDA": 0.757}, "shear_wall's_width_nm": {"r²SCAN+rVV10": 4.36, "optB86b-vdW": 3.92, "LDA": 3.8}, "tensile_wall's_energy_eV_per_nm": {"r²SCAN+rVV10": 1.085, "optB86b-vdW": 1.114, "LDA": 1.216}, "tensile_wall's_width_nm": {"r²SCAN+rVV10": 7.08, "optB86b-vdW": 6.27, "LDA": 6.11}}, "r²SCAN+rVV10_along_the_long_diagonal": {"shift_from_the_eclipsed_stacking_A": [0.0, 1.13, 2.26, 2.825, 3.39], "energy_meV_per_cell": [73.0, 45.43, 0.0, 8.6, 15.25], "spacing_A": [4.294, 4.001, 3.6, 3.669, 3.73], "potential's_step_mV": [0.0, -4.3, -28.2, -18.0, 0.0]}, "r²SCAN+rVV10_structure_in_the_first_hollow": {"cell_A": [[3.39, -1.9572, 0.0], [3.39, 1.9572, 0.0], [0.0, 0.0, 27.0]], "fractional_positions": {"Se": "0.0000 0.0000 0.2537; 0.3333 0.3333 0.7463", "Ga": "0.3333 0.3333 0.2941; 0.3333 0.3333 0.3840; 0.6667 0.6667 0.6159; 0.6667 0.6667 0.7059", "Te": "0.0000 0.0000 0.4333; 0.3333 0.3333 0.5667"}}, "run_times": ["r²SCAN+rVV10 relaxation in VASP, 3 runs (4 atoms): 151 to 810 s each on 8 vCPUs (AMD EPYC).", "r²SCAN+rVV10 relaxation in VASP, 4 runs (4 to 8 atoms): 442 to 622 s each on 16 vCPUs (AMD EPYC, Intel Xeon).", "r²SCAN+rVV10 relaxation in VASP, 4 runs (8 atoms): 532 to 780 s each on 32 vCPUs (AMD EPYC, Intel Xeon).", "r²SCAN+rVV10 single point and bands in VASP (8 atoms): 318 s on 32 vCPUs (AMD EPYC).", "r²SCAN+rVV10 single points in VASP (8 atoms): 1,053 s on 16 vCPUs (AMD EPYC).", "rev-vdW-DF2 relaxation in VASP, 6 runs (4 to 8 atoms): 83 to 635 s each on 8 vCPUs (AMD EPYC, Intel Xeon).", "rev-vdW-DF2 relaxation in VASP, 3 runs (8 atoms): 338 to 501 s each on 16 vCPUs (AMD EPYC).", "rev-vdW-DF2 single point and bands in VASP (8 atoms): 183 s on 16 vCPUs (AMD EPYC).", "rev-vdW-DF2 single point and bands with spin–orbit coupling in VASP (8 atoms): 640 s on 32 vCPUs (AMD EPYC).", "rev-vdW-DF2 single points in VASP (8 atoms): 556 s on 8 vCPUs (AMD EPYC).", "optB86b-vdW relaxation in VASP, 6 runs (4 to 8 atoms): 72 to 509 s each on 8 vCPUs (AMD EPYC, Intel Xeon).", "optB86b-vdW relaxation in VASP, 3 runs (8 atoms): 219 to 546 s each on 16 vCPUs (AMD EPYC).", "optB86b-vdW single point and bands in VASP (8 atoms): 212 s on 16 vCPUs (AMD EPYC).", "optB86b-vdW single points in VASP (8 atoms): 2,181 s on 8 vCPUs (AMD EPYC).", "LDA relaxation in VASP, 6 runs (4 to 8 atoms): 62 to 288 s each on 8 vCPUs (AMD EPYC, Intel Xeon).", "LDA relaxation in VASP, 3 runs (8 atoms): 374 to 430 s each on 16 vCPUs (AMD EPYC).", "LDA single point and bands in VASP (8 atoms): 94 s on 16 vCPUs (Intel Xeon).", "LDA single points in VASP (8 atoms): 366 s on 8 vCPUs (AMD EPYC).", "HSE06-D3(BJ) single point in VASP, 3 runs (8 atoms): 459 to 739 s each on 32 vCPUs (AMD EPYC, Intel Xeon).", "r²SCAN+rVV10 single points with spin in VASP (8 atoms): 703 s on 16 vCPUs (AMD EPYC).", "r²SCAN+rVV10 single points of the layers, together and alone, in VASP (8 atoms): 451 s on 16 vCPUs (Intel Xeon)."]}